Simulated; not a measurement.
{"formula": "Rb2ThF6", "space_group": "P-62m", "property": "point defect", "of": {"defect": "Th vacancy"}, "method": {"name": "r²SCAN supercell at one k-point, searched from several starting structures in PBEsol, corrected for its size, and set against HSE06's band edges", "program": "VASP 6.6.1, with our DFT code for the band edges and the permittivity, and pydefect 0.10.1 for the correction"}, "notes": ["Charges from +4 to −4 were calculated, in a supercell of 54 atoms whose images lie 10.3 Å apart. There, at one mean-value k-point, away from Γ, VASP relaxed 56 defect structures with PBEsol, and then, with r²SCAN, the best at each charge that the defect held. A relaxation stops, often at its first step in the second functional, once it is predicted to gain under 4 meV more in the first or 8 meV in the second, and that gain is counted. One that runs out of steps may have up to 50 meV left. The size correction (after Kumagai and Oba) uses a static permittivity of 5.9 to 11.5 by axis.", "The band edges are HSE06's, by our DFT code, 8.7 eV apart. Aligned by the mean electrostatic potential, HSE06's valence-band top lies 1.05 eV below r²SCAN's, and its conduction-band bottom 0.54 eV above r²SCAN's, whose gap is 7.13 eV with the supercell's settings. These values leave out spin–orbit coupling, which narrows the ground state's gap by 0.04 eV. Unless it is said below, a deep level stays put while those edges move, so its depth changes by that edge's shift.", "Only the nearest neighbours are listed, so longer bonds may be left out.", "The remaining notes are on the crystal's structure and ground state.", "The gap of a halide in r²SCAN is typically 25 to 35% too narrow, by our tests."], "caution": "Some of these results are doubtful; see the notes after them.", "structure": {"cell": {"a": 6.854, "c": 3.837}, "sites": [["Rb", "2c", "1/3", "2/3", 0], ["Th", "1b", 0, 0, 0.5], ["F", "3f", 0.2201, 0, 0], ["F", "3g", 0.6657, 0, 0.5]], "relaxed_in": "r²SCAN", "starting_structure": "a measured one from the Crystallography Open Database"}, "values": {"stable_charges": null, "transition_levels": null, "formation_energy_with_fermi_level_at_valence_band_top_eV": null, "formation_energy_with_fermi_level_in_mid_gap_eV": null}, "ground_state": {"method": "r²SCAN", "program": "our DFT code", "energy_above_hull_meV_per_atom": 0, "magnetic_order": "none"}, "notes_on_the_results": {"notes": ["The defect's levels aren't settled, since at a charge of +2, 0 and −3 a run didn't finish or didn't settle.", "The study goes on without counting those runs of the defect, so none of the numbers below is settled. That leaves no calculated state at a charge of +2, though one there may be stable. It may lie far lower, so any formation energy below may be far too high, and any charge beyond those that were calculated is a guess. As the Fermi level rises through the gap, the defect's charge goes from 0 to −1, then −2, then −3, then −4. (0/−1) isn't settled: at a charge of 0, a state that holds its hole may be missing. (−1/−2) isn't settled: at a charge of −1, its hole might trap itself in so polar a crystal, and no distortion that would trap it was calculated. (−2/−3) isn't settled: it comes out 1.67 eV above the valence-band top and 7.05 eV below the conduction-band bottom, but would move towards the trapped hole's level by as much as that one is too deep. The crossing (−2/−4) doesn't depend on that, and lies 3.37 eV above the valence-band top. (−3/−4) lies 5.07 eV above the valence-band top and 3.66 eV below the conduction-band bottom: its hole traps itself on a single F (one with 4 Rb neighbours). That comes from the closed shell's own orbital, counted from the band edge, which avoids the self-interaction that spreads such a carrier. This level moves with that edge, so HSE06's shift is no part of its depth. It isn't known whether the defect can turn positive.", "At a charge of −4, one F atom nearby moves 1.7 Å away from the site, and then has 4 F at 2.49 to 2.68 Å, 1 Th at 2.53 Å and 4 Rb at 2.84 Å, while one other F atom moves 0.9 Å away from the site. At a charge of −2, one F atom nearby moves 1.9 Å away from the site, and then has 1 Th at 2.45 Å, 4 F at 2.45 to 2.73 Å and 4 Rb at 2.82 Å, while one other F atom moves 1.7 Å towards the site. At a charge of −3 the defect has the trapped hole. 90% of its orbital is on one F, with 7% on another F nearby. The first F's 4 bonds to Rb, of 2.68 to 2.71 Å, lengthen by between 0.22 and 0.77 Å. The F moves 1.18 Å relative to those neighbours.", "Formation energy, not settled: −1.42 eV with the Fermi level in mid-gap (9.50 eV or less at the valence-band top and −18.16 eV at the conduction-band bottom), under the conditions of growth that favour the defect most, with a chemical potential, counted from the element at 0 K, of −18.98 eV for Th, in equilibrium with F₂ gas at 1000 K and 1 bar and solid Rb₅ThF₉ (structure by analogy). Under the conditions that favour it least, it costs 18.98 eV more. Where the energy is below zero, the defect would form until it had moved the Fermi level.", "At a charge of −3 the defect can capture an electron from the conduction-band bottom, which frees 3.66 eV. Its luminescence isn't settled, since its levels aren't, so these numbers are only for information. The atoms then move, by 6.7 amu^½ Å in mass-weighted distance, and give 1.94 eV to phonons, so the emission peaks at 1.72 eV. Of that relaxation, 0.31 eV is the correction for the cell's size, mostly for the ions' polarisation beyond it. The motion and its forces are only those within the cell. By the forces that set off that motion, the phonons' mean energy is 27 meV, and so the Huang–Rhys factor is 72. That makes the band 0.54 eV wide at half its height in the cold, and 0.78 eV at 300 K. The two states' parabolas cross 0.38 eV up, which is the classical barrier to capture without light. Any error in HSE06's gap passes into these energies.", "At a charge of +4, +3, +2, 0, −1 and −2 at least one starting structure didn't settle, or rearranged the whole cell, and is left out. At a charge of −2 or above, the vacancy's holes can bond the anions around it in many ways. So further starting structures brought those anions together, or moved one towards the empty site. The most promising new structures, if any, were also relaxed in r²SCAN, and count where it finds them clearly lower. A still lower one isn't ruled out. Much of the conduction-band bottom lies on Th, whose 5f levels r²SCAN misplaces, so the defect's levels are less sure than usual.", "These further numbers aren't settled. States at a charge of +1, 0 and −1 aren't counted, since this method can't put a further, loosely held hole on the same footing as the trapped first one. If they are counted, then by r²SCAN's own states, at +1, 0, −1, −2 and −4, without the trapped one, the metastable (0/−1) lies 1.49 eV above the valence-band top, (+1/−1) lies 1.58 eV above the valence-band top and (−1/−2) lies 1.95 eV above the valence-band top."], "on_the_method": {"known_error": "This sort of defect wasn't checked systematically, but donors' levels deeper than 0.1 eV were 0.4 eV from measured ones on average, and anion vacancies' 0.6 eV; formation energies were 0.5 eV off for Schottky and Frenkel pairs, nearly all in halides, and a like calculation of neutral oxygen vacancies was 0.8 eV off."}}, "run_times": {"this_property": ["Our DFT code, r²SCAN single point (9 atoms, 96 k-points): 7 s on 4 vCPUs (AMD EPYC).", "Our DFT code, HSE06 single point with band energies (9 atoms, 45 k-points, bands at 3 k-points): 20 s on 16 vCPUs (AMD EPYC).", "Our DFT code, r²SCAN single point with band energies (9 atoms, 200 k-points, bands at 4 k-points): 10 s on 4 vCPUs (AMD EPYC).", "Our DFT code, r²SCAN DFPT Γ-point phonons, permittivity and Born charges with their ground state (9 atoms, 96 k-points, further k-points of its own for the field's response): 19 s on 16 vCPUs (AMD EPYC).", "pydefect, finite-size charge corrections, 58 runs: 2 to 3 s each on 4 vCPUs, summing to 2.2 min.", "Its runs, timed or not, include those on the perfect crystal, and any on an element, but not those behind its hull of competing phases."]}}